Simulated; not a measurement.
{"formula": "BaMgO2", "space_group": "P3_121", "property": "Seebeck coefficient against doping and temperature", "of": {"carriers": "holes"}, "method": {"name": "Boltzmann equation at a constant relaxation time, on r²SCAN's bands with spin–orbit coupling", "program": "The DFT code and BoltzTraP2 26.3.1", "known_error": "In our only tests with gaps over 1 eV in r²SCAN, on three oxides and TiCoSb, whose gaps reach 2.2 eV, it fell short of all 14 measured coefficients, typically by a third."}, "notes": ["BoltzTraP2 interpolated the bands from 46 k-points that symmetry leaves distinct, and misses further points near the edges by about 3 meV.", "Each mass is that of one parabolic band with as many holes and the same conductivity or Seebeck coefficient.", "The values without an axis are for grains of all orientations side by side.", "While one sign of carrier conducts, the coefficient depends on how the relaxation time changes with energy, and not on its length. The second set of values has scattering in proportion to the density of states, which in doped crystals missed measurements by more, nearly always falling short, and sometimes had the wrong sign.", "Doping only moves the Fermi level in the static crystal's bands, which is crude at 10²¹ per cm³. Phonon drag and polarons are left out, and whether the crystal can be so doped or so heated isn't calculated.", "The remaining notes are on the crystal's structure and ground state.", "The gap in r²SCAN is typically 20 to 30% too narrow, by our tests."], "caution": "Some of these results are doubtful; see the notes after them.", "values": {"net_doping_per_cm3": [1e+18, 1e+19, 1e+20, 1e+21], "seebeck_coefficient_microvolt_per_K": {"300 K": [779, 580, 382, 185], "600 K": [837, 638, 440, 242], "900 K": [871, 673, 474, 276]}, "seebeck_coefficient_with_scattering_by_density_of_states_microvolt_per_K": {"300 K": [751, 553, 356, 170], "600 K": [827, 629, 431, 234], "900 K": [860, 662, 464, 265]}, "seebeck_coefficient_by_axis_microvolt_per_K": {"a": {"300 K": [778, 579, 381, 184], "600 K": [836, 638, 440, 242], "900 K": [872, 674, 476, 278]}, "c": {"300 K": [780, 582, 384, 187], "600 K": [837, 639, 440, 242], "900 K": [870, 671, 473, 274]}}, "conductivity_over_relaxation_time_1e18_per_ohm_m_s": {"300 K": [0.0032, 0.032, 0.31, 2.8], "600 K": [0.002, 0.02, 0.2, 1.9], "900 K": [0.0015, 0.015, 0.15, 1.5]}, "conductivity_over_relaxation_time_by_axis_1e18_per_ohm_m_s": {"a": {"300 K": [0.0026, 0.026, 0.25, 2.3], "600 K": [0.0017, 0.017, 0.16, 1.5], "900 K": [0.0013, 0.013, 0.12, 1.2]}, "c": {"300 K": [0.0043, 0.043, 0.43, 3.9], "600 K": [0.0028, 0.028, 0.28, 2.7], "900 K": [0.0021, 0.021, 0.21, 2.0]}}, "fermi_level_below_the_valence_band_top_eV": {"300 K": [-0.19, -0.13, -0.07, 0.0], "600 K": [-0.42, -0.3, -0.18, -0.06], "900 K": [-0.67, -0.49, -0.31, -0.13]}, "conductivity_mass_in_electron_masses": {"300 K": [8.9, 8.9, 9.0, 10], "600 K": [14, 14, 14, 15], "900 K": [18, 18, 18, 19]}, "seebeck_mass_in_electron_masses": {"300 K": [9.1, 9.1, 9.1, 8.5], "600 K": [7.1, 7.1, 7.1, 6.9], "900 K": [6.2, 6.2, 6.2, 6.0]}, "highest_power_factor_over_relaxation_time_1e10_W_per_m_K2_s": {"300 K": 9.7, "600 K": 11, "900 K": 11}, "doping_at_that_power_factor_per_cm3": {"300 K": 1e+21, "600 K": 1e+21, "900 K": 1e+21}, "seebeck_coefficient_at_that_power_factor_microvolt_per_K": {"300 K": 189, "600 K": 242, "900 K": 276}, "gap_of_these_bands_eV": 3.78}, "structure": {"cell": {"a": 5.901, "c": 6.753}, "sites": [["Ba", "3a", 0.3453, 0, "1/3"], ["Mg", "3b", 0.4248, 0, "5/6"], ["O", "6c", 0.1308, 0.702, 0.9599]], "relaxed_in": "r²SCAN", "starting_structure": "a calculated one from the Materials Project"}, "ground_state": {"method": "r²SCAN", "program": "dft", "energy_above_hull_meV_per_atom": 55, "magnetic_order": "none"}, "notes_on_the_results": {"notes": ["The holes are so heavy that they may hop rather than move in bands, which the calculation assumes.", "The bands have a gap of 3.78 eV, against a gap of 3.79 eV without spin–orbit coupling.", "Within 0.3 eV of their top, the valence bands have maxima at M (3 valleys), at A (one valley, 0.01 eV lower), at Γ (one valley, 0.09 eV lower), at Γ (one valley, 0.18 eV lower) and further off at other points. Valleys with a barrier of under 15 meV between them count as one.", "The highest power factor is sought among the dopings of 10¹⁷ to 10²¹ per cm³ that give the coefficient the carriers' own sign, and leave the Fermi level within 0.5 eV of the gap. At 600 and 900 K it is still rising at one of those limits."]}, "run_times": {"this_property": ["r²SCAN+SOC single point with band energies, 3 runs (12 atoms, 4×4×4 k-mesh): from 5 s (bands at 3 k-points) to 31 s (bands at 48 k-points) on 16 vCPUs, summing to 63 s.", "BoltzTraP2, band interpolation and Boltzmann transport (12 atoms, 30 bands, 46 irreducible k-points): 8 s on 4 vCPUs (AMD EPYC).", "BoltzTraP2, band interpolation and search for valleys (12 atoms, 30 bands, 46 irreducible k-points): 3 s on 4 vCPUs (AMD EPYC).", "Together these used 18 vCPU-minutes."]}}